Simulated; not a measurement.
{"formula": "Cu2S", "space_group": "Pnma", "property": "refractive index and optical absorption", "method": {"name": "r²SCAN by independent particles, moved to HSE06's gap, without excitons, local fields, phonons or spin–orbit coupling", "program": "dft", "known_error": "In our tests on 54 crystals with direct gaps over 1.2 eV, it missed the refractive index measured below the gap by 3% on average, while Abbe numbers were about a quarter too high, and absorption near the edge was often only half the measured."}, "notes": ["The onsets share the error of HSE06's gap. In our tests on 80 compounds of Cu or Ag, HSE06 missed the measured gap by 0.35 eV on average, and was usually too narrow.", "Coordinates of k are in the reciprocal axes of the conventional cell.", "The remaining notes are on the crystal's structure and ground state.", "r²SCAN puts Cu's and Ag's filled d levels too high, so such a compound's gap is typically 0.6 to 1.1 eV too narrow, and can close."], "caution": "Some of these results are doubtful; see the notes after them.", "structure": {"cell": {"a": 7.032, "b": 3.992, "c": 6.472}, "sites": [["Cu", "4c", 0.0327, 0.25, 0.137], ["Cu", "4c", 0.2146, 0.25, 0.7759], ["S", "4c", 0.2221, 0.25, 0.42]], "relaxed_in": "r²SCAN", "starting_structure": "a calculated one from the Open Quantum Materials Database"}, "values": {"refractive_index_at_long_wavelengths": 3.18, "electronic_permittivity": 10.1, "refractive_index_at_589_nm": 3.94, "refractive_index_at_589_nm_by_polarisation": {"along a": 3.61, "along b": 4.15, "along c": 4.06}, "birefringence_at_long_wavelengths": 0.241, "birefringence_at_589_nm": 0.544, "abbe_number": null, "onset_of_direct_absorption_at_1_per_μm_eV": 1.77, "onset_above_band_gap_eV": 0.92, "onset_of_direct_absorption_at_10_per_μm_eV": 2.1, "direct_absorption_at_589_nm_per_μm": 10, "efficiency_of_an_ideal_solar_cell_0.5_μm_thick_by_direct_absorption_percent": 10.3}, "ground_state": {"method": "r²SCAN", "program": "dft", "energy_above_hull_meV_per_atom": 31, "magnetic_order": "none"}, "notes_on_the_results": {"notes": ["Every transition is moved up by 0.80 eV, which makes the least direct gap 1.64 eV, as in HSE06. The band gap in HSE06 is 0.85 eV, and without phonons nothing is absorbed between the two.", "The transition across r²SCAN's least direct gap, at a point near k = (0, 0.39, 0), is forbidden or nearly so: its Kane energy 2|p|²/m is under 0.01 eV. The first transition at that point whose mean Kane energy is 1 eV or more lies 0.14 eV higher.", "Some polarisation reaches 1 per μm at 1.75 eV, and at 2.14 eV all of them do, a spread of 0.39 eV. By axis, it is first reached at 2.14 eV along a, 1.75 eV along b and 1.76 eV along c.", "Up to 9 eV, the mean ε₂, smoothed by 0.1 eV, has peaks of 12 at 3.3 eV and 7.5 at 5.5 eV.", "Light of 589 nm lies above the direct gap, so the index there is the real part of a complex one, which we haven't tested and which can change fast with the wavelength. The mean index rises by 0.0717 from 656 to 486 nm, for an Abbe number of 41.0, which doesn't count, since the crystal absorbs at or near those wavelengths.", "Sunlight (AM1.5G) offers 52.3 mA/cm² above the band gap of 0.85 eV, of which a film 500 nm thick on a mirror, with no reflection at its front, absorbs 20.7 by direct transitions. With only the radiative loss of a perfect absorber with that gap, a film's efficiency would be 10.3%. With so indirect a gap a real film also absorbs with a phonon's help, as silicon does, and could be far more efficient.", "The remaining notes are on the crystal's structure and ground state.", "Another structure of this formula, one from the Materials Project in space group P2_1/c, lies 12 meV per atom below the crystal.", "Another structure of this formula, one from the Materials Project in space group P4_32_12, lies 6 meV per atom below the crystal."]}, "run_times": {"this_property": ["HSE06 single point with band energies (12 atoms, 108 k-points, bands at 3 k-points): 24 s on 16 vCPUs (AMD EPYC).", "HSE06 single point (12 atoms, 108 k-points): 21 s on 16 vCPUs (AMD EPYC).", "r²SCAN single point with independent-particle optics (12 atoms, 168 k-points, 84-point k-mesh for the optics, 127 bands, k·p interpolation between the k-points): 63 s on 4 vCPUs (AMD EPYC).", "r²SCAN single point with independent-particle optics (12 atoms, 168 k-points, 1 k-point for the optics, 17 empty bands): 25 s on 4 vCPUs (AMD EPYC).", "Together these used 18 vCPU-minutes."]}}